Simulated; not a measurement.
{"formula": "C10H8ClCuN2S", "space_group": "P-1", "property": "relaxed structure and formation energy", "method": {"name": "r²SCAN+rVV10", "program": "dft", "known_error": "On molecular and organic crystals with hydrogen in our tests, none with a Hubbard U, it put 14 formation energies 0.1 eV per atom below their measured enthalpies, and made volumes 5% too small, on average. Its competing phases and elements may have used any of our builds. Put on one zero, their energies agreed within 0.13 meV per atom in nine of ten, but about one magnetic run in fifty ended in another state."}, "notes": ["The hull is built from a list of measured and predicted phases of these elements, in the same method. Most of those were relaxed by a learned potential and then loosely by DFT, which in a few left the potential's cell as it was.", "In our tests the cohesive energies of 22 transition metals missed by 0.4 eV per atom on average, and a compound carries its elements' errors in proportion.", "The formation energy leaves out zero-point energy, which matters with so much hydrogen.", "An organic compound can lie far above the hull and still keep, since its bonds change only over high barriers.", "The groups are judged by their atoms' distances, and leave out bonds to metals.", "A label such as N1 counts that element's sites, in the structure's order.", "Our list of phases has no other structure of this formula, so none was compared.", "r²SCAN binds monovalent Cu in halides too weakly against divalent Cu and the metal, by 0.3 to 0.5 eV for each Cu atom in our tests against measurement. So it makes the real CuCl, CuBr and CuI unstable, and halides with less Cu too stable.", "r²SCAN+rVV10 puts Cu's and Ag's filled d levels too high, so such a compound's gap is typically 0.6 to 1.1 eV too narrow, and can close."], "values": {"formation_energy_eV_per_atom": -0.036, "energy_above_hull_meV_per_atom": 254, "cohesive_energy_eV_per_atom": 4.99, "band_gap_eV": 1.34, "gap_is_direct": false, "least_direct_gap_eV": 1.38, "density_g_per_cm3": 1.91, "volume_Å3_per_atom": 10.83, "magnetic_order": "none", "covalent_groups_of_non_metals_per_formula_unit": {"C10H8N2S": 1}, "dimensions_of_bonding": 1, "is_polar": false, "nearest_neighbours_Å": {"H–C": 1.08, "N–C": 1.34, "C–S": 1.7, "N–Cu": 2.03, "Cu–Cl": 2.32}, "neighbours": {"N1": "2 C at 1.34 and 1.35 Å (117° apart) and 1 Cu at 2.03 Å", "N2": "3 C (1 at 1.36, 1 at 1.39 and 1 at 1.44 Å)", "H1, H2, H3, H4, H5, H6, H7 and H8": "1 C at 1.08 to 1.09 Å", "Cu": "1 N at 2.03 Å, 1 S at 2.21 Å and 2 Cl at 2.32 and 2.44 Å [CuNSCl₂ tetrahedron, angles 96 to 117°]", "C1, C3, C6, C7, C9 and C10": "1 H at 1.08 to 1.09 Å and 2 C at 1.36 to 1.41 Å (C–C–C 118 to 122°)", "C2": "2 N at 1.34 and 1.44 Å and 1 C at 1.38 Å", "C4": "1 N at 1.39 Å, 1 C at 1.41 Å (N–C–C 116°) and 1 S at 1.70 Å", "C5 and C8": "1 H at 1.08 Å, 1 N at 1.35 to 1.36 Å and 1 C at 1.36 to 1.38 Å (N–C–C 121 to 123°)", "S": "1 C at 1.70 Å and 1 Cu at 2.21 Å (C–S–Cu 107°)", "Cl": "2 Cu at 2.32 and 2.44 Å (84° apart)"}, "shortest_distances_of_other_pairs_Å": {"Cu–Cu": 3.19}, "lowest_mixture_of_other_formulas": [{"formula": "C", "share_of_atoms": 0.431}, {"formula": "NH4Cl", "space_group": "P-43m", "share_of_atoms": 0.261, "formation_energy_eV_per_atom": -0.706, "structure_is_from": "the Materials Project"}, {"formula": "(NH4)2S", "space_group": "Fm-3m", "share_of_atoms": 0.159, "formation_energy_eV_per_atom": -0.377, "structure_is_from": "OQMD"}, {"formula": "Cu3S2", "space_group": "P-42_1m", "share_of_atoms": 0.072, "formation_energy_eV_per_atom": -0.267, "structure_is_by_analogy": true}, {"formula": "NH3", "space_group": "P2_13", "share_of_atoms": 0.058, "formation_energy_eV_per_atom": -0.365, "structure_is_from": "the Materials Project"}, {"formula": "CH4", "space_group": "I-43m", "share_of_atoms": 0.018, "formation_energy_eV_per_atom": -0.258, "structure_is_from": "the Materials Project"}], "energy_above_that_mixture_meV_per_atom": 254}, "measured": ["Measured at 298 K: a = 7.627 Å, b = 8.760 Å, c = 9.275 Å, α = 72.34°, β = 70.92° and γ = 67.09° (Harding et al., Acta Crystallographica E, 2006; COD 2209344). The relaxed volume is 5.7% smaller. In the measured cell, the relaxed fractional coordinates put every atom but H within 0.13 Å of its measured place, and every H within 0.25 Å. A measured place of H is often rough, above all where it was found with X-rays, which hardly see H and put it too near the atom that it is bonded to.", "Measured: volume 11.48 Å³/atom (298 K, diffraction)."], "structure": {"cell": {"a": 7.583, "b": 8.58, "c": 9.324, "alpha": 70.62, "beta": 69.68, "gamma": 63.66}, "sites": [["N", "2i", 0.0454, 0.2314, 0.1683], ["N", "2i", 0.2124, 0.7221, 0.6021], ["H", "2i", 0.0952, 0.4651, 0.6188], ["H", "2i", 0.1803, 0.6166, 0.1715], ["H", "2i", 0.2748, 0.1931, 0.9696], ["H", "2i", 0.3607, 0.8841, 0.2203], ["H", "2i", 0.38, 0.43, 0.9667], ["H", "2i", 0.3534, 0.6642, 0.7781], ["H", "2i", 0.357, 0.1385, 0.6903], ["H", "2i", 0.3588, 0.2486, 0.4027], ["Cu", "2i", 0.0086, 0.9793, 0.8335], ["C", "2i", 0.0094, 0.5363, 0.7128], ["C", "2i", 0.0512, 0.6749, 0.7191], ["C", "2i", 0.1458, 0.5067, 0.1715], ["C", "2i", 0.1996, 0.7913, 0.4474], ["C", "2i", 0.197, 0.2734, 0.0576], ["C", "2i", 0.2524, 0.4071, 0.0564], ["C", "2i", 0.3658, 0.8339, 0.3424], ["C", "2i", 0.3663, 0.7111, 0.6536], ["C", "2i", 0.4774, 0.2409, 0.4469], ["C", "2i", 0.4776, 0.1796, 0.6066], ["S", "2i", 0.0117, 0.1703, 0.6058], ["Cl", "2i", 0.2673, 0.9031, 0.9519]], "relaxed_in": "r²SCAN+rVV10", "before_relaxation": {"source": "a measured one from the Crystallography Open Database", "space_group": "P-1", "cell": {"a": 7.627, "b": 8.76, "c": 9.275, "alpha": 72.34, "beta": 70.92, "gamma": 67.09}, "sites": [["N", "2i", 0.0544, 0.2239, 0.1759], ["N", "2i", 0.2062, 0.7268, 0.6028], ["H", "2i", 0.09, 0.475, 0.642], ["H", "2i", 0.174, 0.608, 0.166], ["H", "2i", 0.278, 0.197, 0.99], ["H", "2i", 0.351, 0.884, 0.246], ["H", "2i", 0.356, 0.427, 0.984], ["H", "2i", 0.356, 0.663, 0.761], ["H", "2i", 0.377, 0.149, 0.676], ["H", "2i", 0.386, 0.252, 0.405], ["Cu", "2i", 0.0066, 0.9907, 0.8326], ["C", "2i", 0.01, 0.5358, 0.7189], ["C", "2i", 0.0454, 0.6784, 0.7195], ["C", "2i", 0.1438, 0.5069, 0.1679], ["C", "2i", 0.1903, 0.7956, 0.4515], ["C", "2i", 0.2056, 0.2661, 0.0679], ["C", "2i", 0.2539, 0.4044, 0.0621], ["C", "2i", 0.3559, 0.8381, 0.3473], ["C", "2i", 0.3633, 0.7095, 0.6525], ["C", "2i", 0.4815, 0.2453, 0.447], ["C", "2i", 0.487, 0.1807, 0.6036], ["S", "2i", 0.0185, 0.1699, 0.5995], ["Cl", "2i", 0.2653, 0.9038, 0.9528]]}}, "notes_on_the_results": {"notes": ["DFT reaches this structure both by itself and after a learned potential has taken the relaxation's first steps. No distortion of lower symmetry was looked for, except any that an order of spins or orbitals brings, so the crystal may be unstable against one.", "Its volume ends 6% smaller than in the measured structure from which it began. The calculation leaves out thermal and zero-point expansion.", "Through its 1 N, 1 S and 2 Cl, Cu shares an edge with 1 Cu. That count leaves out C.", "The strongest bonds, judged by their lengths, form chains, and the shortest contact between those is H–H at 2.17 Å. Between atoms other than H it is C–Cl at 3.42 Å.", "The formation energy is relative to N₂ molecules, H₂ molecules, fcc Cu, graphite, orthorhombic S₈ and Cl₂ molecules.", "No moments survive from a start with parallel spins.", "The band gap is indirect, from the zone-boundary point k = (0.5, 0, 0) to Γ. The least direct gap lies at Γ. Here k is in the reciprocal axes of the conventional cell."]}, "run_times": {"relaxation_and_ground_state": ["The learned potential PET-MAD, first guess at the structure, which DFT may not use (46 atoms): 20 s on 4 vCPUs (Intel Xeon).", "r²SCAN+rVV10 single point, 2 runs (46 atoms, 3×3×3 k-mesh, spin-polarised): 16 to 19 s each on 16 vCPUs (AMD EPYC).", "r²SCAN+rVV10 relaxation, 5 runs (46 atoms): from 8 s (12 k-points, 2 steps) to 42 s (3×3×3 k-mesh, 13 steps) on 16 vCPUs (AMD EPYC), summing to 1.9 min.", "r²SCAN+rVV10 single point with band energies, 2 runs (46 atoms, 3×3×3 k-mesh): 17 s (bands at 45 k-points) and 25 s (bands at 93 k-points) on 16 vCPUs (AMD EPYC).", "Together these used 52 vCPU-minutes."]}}